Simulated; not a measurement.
{"formula": "AmZrF6", "space_group": "Cmme", "property": "effective masses", "method": {"name": "r²SCAN without spin–orbit coupling or phonons, as the bare bands' conductivity masses, averaged over each edge's carriers at 300 K", "program": "The DFT code and BoltzTraP2 26.3.1"}, "notes": ["A carrier's mass is the harmonic mean over directions.", "The distance to the next band is the least at one k-point, among the states within 0.1 eV of the edge.", "A density-of-states mass is that of one band with both spins which would hold as many carriers.", "The moments are held in their order, which a real crystal may have lost at 300 K. Another order, even of nearly the same energy, can halve or double a heavy mass.", "Values are capped at 50 mₑ. A heavier mass is only rough, and the interpolation's noise can make it far too light.", "In reality an actinide's 5f bands are much changed by spin–orbit coupling and by correlation, which are left out, so the figures for any edge that is made of them are only a rough guide.", "Coordinates of k are in the reciprocal axes of the conventional cell.", "The remaining notes are on the crystal's structure and ground state.", "Nearly all the compounds of Am from which the hull is built are copies of like elements' compounds, so a missing competing phase is likelier than usual.", "In our tests against measurement, r²SCAN bound trivalent americium too weakly, by about 0.8 eV for each Am atom, and tetravalent by 0.4. So it can make americium divalent where it really isn't.", "r²SCAN puts the filled 5f levels of americium too high and the empty ones too low, so the real gap may be much wider than r²SCAN's, as it was by 1.5 to 2 eV in our tests of three dioxides.", "The ground state's two gaps alone don't show whether spin–orbit coupling has inverted the bands.", "With spin–orbit coupling a gap in r²SCAN is usually too narrow, unless the bands are inverted, so it needn't be nearer the real one than the gap without.", "r²SCAN can choose the wrong magnetic order, or give one to a crystal that really has none."], "caution": "Some of these results are doubtful; see the notes after them.", "values": {"electron_mass_mₑ": 13, "electron_masses_by_direction_mₑ": {"along a": 7.8, "along b": 15, "along c": 27}, "electron_density_of_states_mass_mₑ": 13, "effective_density_of_conduction_states_at_300_K_per_cm3": 1.1e+21, "conduction_bottom_at": "zone-boundary point k = (0, 1, 0)", "distance_to_the_next_conduction_band_of_its_spin_eV": 0.0, "distance_to_the_conduction_bottom_of_the_other_spin_eV": 0.02, "hole_mass_mₑ": "over 50", "hole_masses_by_direction_mₑ": {"along a": "over 50", "along b": "over 50", "along c": "over 50"}, "hole_density_of_states_mass_mₑ": 31, "effective_density_of_valence_states_at_300_K_per_cm3": 4.4e+21, "valence_top_at": "near k = (0, 0, 0.3)", "distance_to_the_next_valence_band_of_its_spin_eV": 0.0, "distance_to_the_valence_top_of_the_other_spin_eV": "over 3"}, "structure": {"cell": {"a": 7.557, "b": 11.092, "c": 5.362}, "sites": [["Am", "4g", 0, 0.25, 0.4513], ["Zr", "4a", 0.25, 0, 0], ["F", "8m", 0, 0.0735, 0.1564], ["F", "16o", 0.1895, 0.1281, 0.7413]], "relaxed_in": "r²SCAN", "starting_structure": "a guess, made by putting other elements into another crystal's structure, with its cell estimated from like compounds, by learned potentials and a fit to DFT's volumes"}, "ground_state": {"method": "r²SCAN", "program": "dft", "energy_above_hull_meV_per_atom": 0, "magnetic_order": "ferromagnetic", "kind_of_order_is_decided_in_this_method": false}, "notes_on_the_results": {"notes": ["Spin–orbit coupling, which is left out, takes much of r²SCAN's gap, so the real masses may be far from these, and even several times lighter.", "The valence band comes within 0.02 eV of its top at the zone-boundary point k = (0, 1, 0) too.", "Holes, whose edge lies at a point near k = (0, 0, 0.3): 81 mₑ along a, 110 along b and 120 along c, with a harmonic mean of 100. Their band comes within 0.02 eV of that edge at the zone-boundary point k = (0, 1, 0), where the gap counts as direct. Their density-of-states mass, that of one band with both spins which would hold as many carriers as all their valleys do, is 31.3 mₑ. At the edge's own wavevector, the next band of its spin lies 0.04 eV lower. Among the states within 0.1 eV of the edge, that vertical distance falls to zero. The other spin's edge lies about 6.49 eV lower.", "The gap of these bands, 0.77 eV, is well under HSE06's, 2.15, so their edges may be other states than the real ones, or have other shapes.", "The remaining notes are on the crystal's structure and ground state.", "The magnetic order is undecided, since the lowest states are too close to rank with confidence."], "on_the_method": {"known_error": "We have no test on magnets or on bands as narrow as its electrons' and holes', whose masses depend strongly on the functional, and whose real carriers often hop as small polarons."}}, "run_times": {"this_property": ["r²SCAN single point with band energies, 6 runs (16 atoms, 192 k-points, spin-polarised): from 18 s (bands at 2 k-points) to 3.9 min (bands at 320 k-points) on 16 vCPUs, summing to 9.3 min.", "BoltzTraP2, band interpolation and Boltzmann transport (16 atoms, 20 bands, 416 irreducible k-points): 8 s on 4 vCPUs (AMD EPYC).", "Together these used 2.5 vCPU-hours."]}}